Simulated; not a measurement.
{"formula": "Hf2Pt2SnGe", "space_group": "Pm", "property": "electric field gradients and quadrupole couplings", "method": {"name": "r²SCAN", "program": "dft", "known_error": "In our tests on 74 crystals, 83 quadrupole couplings of various elements lay typically 10% from the measured ones, and within 25% four times in five, though small ones can be far off."}, "notes": ["The gradients are for atoms at rest. Vzz is the tensor's principal value of largest size. A coupling is the size of eQVzz/h, for the isotope's tabulated quadrupole moment Q (Stone, IAEA, INDC(NDS)-0833, 2021). A site's number counts its element's sites in the structure's order.", "Spin–orbit coupling is left out, which can move the gradients at and beside Hf, Pt and Sn. In our tests it moved some heavy elements' by next to nothing, and Bi's in Bi₂Se₃ by over half.", "The remaining notes are on the crystal's structure and ground state.", "In an intermetallic compound, boride, carbide or silicide of a transition metal, the gap in r²SCAN can be too wide as well as too narrow.", "With spin–orbit coupling a gap in r²SCAN is usually too narrow, so it needn't be nearer the real one than the gap without."], "caution": "Some of these results are doubtful; see the notes after them.", "structure": {"cell": {"a": 10.815, "b": 4.416, "c": 10.818, "beta": 109.5}, "sites": [["Hf", "1a", 0, 0, 0], ["Hf", "1a", 0.2441, 0, 0.7517], ["Hf", "1a", 0.4933, 0, 0.4897], ["Hf", "1a", 0.7492, 0, 0.2476], ["Hf", "1b", 0.1211, 0.5, 0.3674], ["Hf", "1b", 0.37, 0.5, 0.1225], ["Hf", "1b", 0.6267, 0.5, 0.8767], ["Hf", "1b", 0.8686, 0.5, 0.6216], ["Pt", "1a", 0.2442, 0, 0.9992], ["Pt", "1a", 0.497, 0, 0.7473], ["Pt", "1a", 0.7408, 0, 0.4919], ["Pt", "1a", 0.9981, 0, 0.244], ["Pt", "1b", 0.1201, 0.5, 0.6271], ["Pt", "1b", 0.3695, 0.5, 0.3662], ["Pt", "1b", 0.6271, 0.5, 0.1278], ["Pt", "1b", 0.8777, 0.5, 0.8773], ["Sn", "1a", 0.4977, 0, 0.999], ["Sn", "1a", 0.7472, 0, 0.7473], ["Sn", "1a", 0.9964, 0, 0.4972], ["Sn", "1b", 0.3708, 0.5, 0.6218], ["Ge", "1a", 0.2459, 0, 0.2454], ["Ge", "1b", 0.1212, 0.5, 0.8739], ["Ge", "1b", 0.6207, 0.5, 0.3703], ["Ge", "1b", 0.8736, 0.5, 0.1227]], "relaxed_in": "r²SCAN", "starting_structure": "a calculated one from the Open Quantum Materials Database"}, "values": {"sites": {"Hf1": {"Vzz_1e21_V_per_m2": 1.35, "asymmetry": 0.8, "isotope": "177Hf", "quadrupole_coupling_size_MHz": 110, "highest_NQR_line_MHz": 22.0}, "Hf2": {"Vzz_1e21_V_per_m2": -2.14, "asymmetry": 0.6, "isotope": "177Hf", "quadrupole_coupling_size_MHz": 174, "highest_NQR_line_MHz": 35.9}, "Hf3": {"Vzz_1e21_V_per_m2": 2.62, "asymmetry": 0.15, "isotope": "177Hf", "quadrupole_coupling_size_MHz": 213, "highest_NQR_line_MHz": 45.6}, "Hf4": {"Vzz_1e21_V_per_m2": -2.91, "asymmetry": 0.13, "isotope": "177Hf", "quadrupole_coupling_size_MHz": 237, "highest_NQR_line_MHz": 50.7}, "Hf5": {"Vzz_1e21_V_per_m2": 3.54, "asymmetry": 0.06, "isotope": "177Hf", "quadrupole_coupling_size_MHz": 289, "highest_NQR_line_MHz": 61.8}, "Hf6": {"Vzz_1e21_V_per_m2": 2.03, "asymmetry": 0.18, "isotope": "177Hf", "quadrupole_coupling_size_MHz": 165, "highest_NQR_line_MHz": 35.3}, "Hf7": {"Vzz_1e21_V_per_m2": -2.05, "asymmetry": 0.35, "isotope": "177Hf", "quadrupole_coupling_size_MHz": 167, "highest_NQR_line_MHz": 35.4}, "Hf8": {"Vzz_1e21_V_per_m2": 2.81, "asymmetry": 0.07, "isotope": "177Hf", "quadrupole_coupling_size_MHz": 229, "highest_NQR_line_MHz": 49.0}, "Pt1": {"Vzz_1e21_V_per_m2": null}, "Pt2": {"Vzz_1e21_V_per_m2": null}, "Pt3": {"Vzz_1e21_V_per_m2": null}, "Pt4": {"Vzz_1e21_V_per_m2": null}, "Pt5": {"Vzz_1e21_V_per_m2": null}, "Pt6": {"Vzz_1e21_V_per_m2": null}, "Pt7": {"Vzz_1e21_V_per_m2": null}, "Pt8": {"Vzz_1e21_V_per_m2": null}, "Sn1": {"Vzz_1e21_V_per_m2": -0.32, "asymmetry": 0.22}, "Sn2": {"Vzz_1e21_V_per_m2": -1.89, "asymmetry": 0.99}, "Sn3": {"Vzz_1e21_V_per_m2": 1.61, "asymmetry": 0.02}, "Sn4": {"Vzz_1e21_V_per_m2": 1.75, "asymmetry": 0.8}, "Ge1": {"Vzz_1e21_V_per_m2": -0.79, "asymmetry": 0.74, "Vzz_axis": "at 30° to its shortest bond (to Pt)", "isotope": "73Ge", "quadrupole_coupling_size_MHz": 3.75, "highest_NQR_line_MHz": 0.596}, "Ge2": {"Vzz_1e21_V_per_m2": -1.39, "asymmetry": 0.06, "Vzz_axis": "at 15° to its shortest bond (to Pt)", "isotope": "73Ge", "quadrupole_coupling_size_MHz": 6.58, "highest_NQR_line_MHz": 1.1}, "Ge3": {"Vzz_1e21_V_per_m2": -1.1, "asymmetry": 0.84, "Vzz_axis": "towards a neighbouring Pt", "isotope": "73Ge", "quadrupole_coupling_size_MHz": 5.21, "highest_NQR_line_MHz": 0.817}, "Ge4": {"Vzz_1e21_V_per_m2": -0.87, "asymmetry": 0.45, "Vzz_axis": "at 40° to its shortest bond (to Pt)", "isotope": "73Ge", "quadrupole_coupling_size_MHz": 4.11, "highest_NQR_line_MHz": 0.674}}}, "ground_state": {"method": "r²SCAN", "program": "dft", "energy_above_hull_meV_per_atom": 15, "magnetic_order": "none"}, "notes_on_the_results": {"notes": ["In 10²¹ V/m², Vzz comes out as −1.56 (asymmetry 0.70) at Pt1, +2.35 (asymmetry 0.66) at Pt2, −0.29 (asymmetry 0.48) at Pt3, −0.83 (asymmetry 0.29) at Pt4, +2.49 (asymmetry 0.41) at Pt5, −1.88 (asymmetry 0.37) at Pt6, +3.04 (asymmetry 0.65) at Pt7 and −1.92 (asymmetry 0.26) at Pt8. That isn't given as a value, since it's what is left of large parts that cancel, on which our codes have disagreed.", "By Löwdin's projections, Ge2's p orbital along the axis of Vzz holds 1.07 electrons, and the two across it 1.06 each on average; Ge3's p orbital along the axis of Vzz holds 1.07 electrons, and the two across it 1.06 each on average; Ge4's p orbital along the axis of Vzz holds 1.07 electrons, and the two across it 1.06 each on average. These counts move charge from anions to cations, so they compare only between sites with like neighbours, and to about 0.03 electron. In our tests an imbalance of under 0.2 electron followed the gradient poorly.", "Where the asymmetry is near 1, Vzz's sign and axis say little.", "The remaining notes are on the crystal's structure and ground state.", "The ground state's band edges weren't searched for again with spin–orbit coupling, so its gap with that may be too wide."]}, "run_times": {"this_property": ["r²SCAN single point with electric field gradients (24 atoms, 84 k-points): 86 s on 16 vCPUs (Intel Xeon).", "r²SCAN single point (24 atoms, 84 k-points): 1.9 min on 16 vCPUs (Intel Xeon).", "Together these used 54 vCPU-minutes."]}}